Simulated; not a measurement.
{"property": "hyperfine couplings of a paramagnetic defect, as ESR and ENDOR would see them", "host": "Hf₀.₅Zr₀.₅O₂ in hafnia's polar orthorhombic form, with Hf and Zr in alternate (001) planes", "formula": "HfZrO4", "defect": "Ga on a site of Hf next to a vacancy of O", "symbol": "Ga_Hf–v_O", "charge": 2, "spin_S": "1/2", "lies_on": "site 2 of O's 4 kinds (2 Hf and 1 Zr at a mean 2.11 Å in the crystal)", "method": "Every coupling is calculated by DFT, and not measured, in the plane-wave PAW program VASP 6.6.1 (a patched build), with the tensors as in Szász, Hornos, Marsman and Gali (Phys. Rev. B 88, 075202). Each is under its method's name: the screened hybrid HSE06; DD-PBE0, an unscreened hybrid with a share of 1/ε∞ = 0.205 of exact exchange (with ε∞ from r²SCAN in our DFT code); the meta-GGA r²SCAN; or the GGA PBEsol. With less exact exchange a trapped carrier tends to spread further. The cell has 144 sites, on r²SCAN's lattice from our DFT code, with the Γ point alone, a cutoff of 405 eV and the PAW files Ga_d_GW, Hf_sv, O and Zr_sv_GW. The starting structure and the spin came from an earlier search over sites, shapes and spins, in r²SCAN and HSE06 in our DFT code. HSE06 relaxed it at that spin, aiming at forces under 0.05 eV/Å. Each method was then made self-consistent at that one structure and spin, from HSE06's orbitals. The contact term includes VASP's perturbative term for the core's polarisation at O, which VASP finds with a GGA's potential in every method. It leaves out the frozen core's polarisation at Ga, Hf and Zr. No quadrupole coupling is given for Hf, as the field gradient there depends too much on the PAW file or on spin–orbit coupling. The calculation is scalar-relativistic, with no spin–orbit coupling, and so has no g shift and no orbital term. It has no vibrations either. Nuclear spins, moments and abundances are from EasySpin's table, after Stone (IAEA INDC(NDS)-0658 and 0650).", "lab_check": "For nuclei other than transition-metal guests' own, the method passed its check against 73 measured couplings of 45 centres: HSE06's median error in a coupling's size was 7%, with 65 within 30%. DD-PBE0's was 7%, r²SCAN's 10% and PBEsol's 19%. HSE06's median error in 16 measured quadrupole couplings' sizes was 8%, and 58 of 71 centres had the point group of their source's model. Signs weren't checked, and many of the measured values were read from abstracts or from others' tables. Another 8 measured centres have no finished calculation.", "known_error": "In tests in HSE06 on a few centres, the largest coupling of the atom with the most spin changed by up to 7% in a cell twice as large (5 centres, in SiC, AlN, Si₃N₄ and HfO₂), by up to 3% with a higher cutoff and finer grids (9 centres), and by under 1% when relaxed further (10). In the first two of those tests, weaker couplings changed by up to 11% and 6%. All of those were at the Γ point. For five more centres in smaller cells of InGaZnO₄, In₂O₃ and ZnO, three of them at a mean-value point, the higher cutoff and finer grids changed none by over 4%. In narrower gaps the spin reaches further, and the errors are larger: for Se⁺ in Si, in PBEsol, 512 sites on a mesh changed the nearest Si's coupling by about 20%, and a weaker one by over a factor of two. Each PAW file was tested on a few small radicals or free ions, against all-electron X2C in PySCF in the same functional, with the coupling's operator by our own code. Each isotope below has VASP's error in a for the worst test with s-like spin, and for the worst with pure p or d spin, whose a comes from polarisation alone, where there was such a test. Those errors are percentages of the all-electron HSE06 value, and a positive one lies on the side away from zero. With p or d spin, much of r²SCAN's and PBEsol's difference from HSE06 in a is this error in the core's treatment, so b and the atoms' spins compare the functionals more fairly. The field gradients weren't tested in that way. Quadrupole couplings of B, Zn, Ga, Ge and In may be somewhat off. Searching 61 defects again, with three times the random moves, found a lower state at 7 of their 183 stable charges (4%).", "definitions": "Couplings are for H = S·A·I, with the state's whole spin S, and include the sign of the isotope's magnetic moment. The isotropic part a is the contact term. The axial part b is half of the dipolar principal value of largest size, so an axial tensor has a + 2b along its axis and a − b across it. At g = 2, 28.0 MHz splits a line by 1 mT. Vzz is the electric field gradient's principal value of largest size, and η is |Vxx − Vyy|/|Vzz|. In the methods other than HSE06, b and Vzz are from the principal values whose axes lie nearest to HSE06's. An atom's spin is the net spin, in electrons, of all the space that is nearer to it than to any other atom, so a vacancy's is shared among its neighbours. The parts by angular momentum are those within its PAW sphere, which misses much of a diffuse orbital and can take in some of a neighbour's. Places are in Å from the defect's middle. They and the axes are in the Cartesian frame of the primitive cell below. A small v is a vacancy.", "notes": ["A small a of Zr is rough, and wasn't used in finding the point group. The couplings were calculated with VASP's fine grid doubled. "], "structure_in_HSE06": {"in_words": "One Ga lies on a 7-fold site of Hf, with 6 O at 1.88 to 2.37 Å. A 3-fold site of O is empty, 2.33 Å from the Ga.", "atoms_as_element_x_y_z_spin": ["Ga -0.90 -0.59 0.45 -0.01", "O -2.21 -1.43 1.51 0.00", "O -0.17 0.69 1.69 0.04", "O 0.20 -1.40 -0.92 0.00", "O -1.64 1.02 -0.48 0.86", "O 0.40 -1.83 1.58 0.00", "Hf 1.87 2.44 0.40 0.00", "Zr 1.53 -0.50 -2.42 0.00", "O -2.52 -1.48 -1.04 0.03", "O 3.23 1.14 -0.52 0.00", "O 0.24 3.05 -0.92 0.03", "O -0.24 0.58 -3.01 0.00", "O 2.80 -1.44 -1.04 0.00"]}, "spin_on_all_atoms_by_element": {"HSE06": {"Ga": -0.01, "Hf": -0.01, "O": 1.03, "Zr": -0.02}, "DD-PBE0": {"Ga": -0.01, "Hf": -0.01, "O": 1.03, "Zr": -0.02}, "r²SCAN": {"Ga": -0.01, "Hf": -0.01, "O": 1.04, "Zr": -0.02}, "PBEsol": {"Ga": -0.01, "Hf": -0.01, "O": 1.03, "Zr": -0.02}}, "isotopes": {"⁶⁹Ga": {"I": "3/2", "γ/2π_MHz/T": 10.248, "Q_barn": 0.171, "natural_abundance_percent": 60.108, "tests_on_radicals": {"with s-like spin": {"all_electron_a_in_HSE06_MHz": 1783, "VASP's_error_percent": {"HSE06": -1, "r²SCAN": -3, "PBEsol": 0}}, "with pure p spin": {"all_electron_a_in_HSE06_MHz": -310, "VASP's_error_percent": {"HSE06": 22, "r²SCAN": 31, "PBEsol": 5}}, "VASP's_error_in_b_in_HSE06_percent": -2}}, "¹⁷O": {"I": "5/2", "γ/2π_MHz/T": -5.774, "Q_barn": -0.0256, "natural_abundance_percent": 0.038, "tests_on_radicals": {"with s-like spin": {"all_electron_a_in_HSE06_MHz": -275, "VASP's_error_percent": {"HSE06": 3, "r²SCAN": 15, "PBEsol": 6}}, "with pure p spin": {"all_electron_a_in_HSE06_MHz": -58.8, "VASP's_error_percent": {"HSE06": 5, "r²SCAN": 69, "PBEsol": 19}}, "VASP's_error_in_b_in_HSE06_percent": 2}}, "¹⁷⁷Hf": {"I": "7/2", "γ/2π_MHz/T": 1.728, "Q_barn": 3.37, "natural_abundance_percent": 18.6, "tests_on_radicals": {"with pure d spin": "none", "with s-like spin": {"all_electron_a_in_HSE06_MHz": 511, "VASP's_error_percent": {"HSE06": 10, "r²SCAN": 10, "PBEsol": 12}}, "VASP's_error_in_b_in_HSE06_percent": -7}}, "⁹¹Zr": {"I": "5/2", "γ/2π_MHz/T": -3.975, "Q_barn": -0.176, "natural_abundance_percent": 11.22, "tests_on_radicals": {"with pure d spin": {"all_electron_a_in_HSE06_MHz": 241, "VASP's_error_percent": {"HSE06": 16, "r²SCAN": 58}}, "with s-like spin": {"all_electron_a_in_HSE06_MHz": -255, "VASP's_error_percent": {"HSE06": -12, "r²SCAN": -9, "PBEsol": -10}}, "VASP's_error_in_b_in_HSE06_percent": 0}}}, "about_the_shells": "No symmetry was imposed on the runs. The approximate point group has those of the crystal's operations that keep the nearby atoms within 0.07 Å (0.2 Å in a flexible network, if its bonds match), and the main spins and their couplings within 15%, in HSE06 or on a mesh if one was run. Spins and tensors are averaged over it, since the supercell and its k-point often have less symmetry than the defect. Where they split like nuclei by more than that, the group found is too low. A shell is the nuclei of one element that lie about as far from the defect's middle and whose principal values match within about 5% of the largest, by symmetry or by chance. Its values are their mean, and its place, neighbours and axis are those of one of them. Only the defect's own atoms, those with the most spin and the most strongly coupled are given, and none that lies nearly as close to the defect's image in the next cell. The values are for one frozen structure, whose spin can be gathered on fewer atoms than ESR finds. A real centre that hops or tunnels between like distortions shows their average, and one on another of the host's sites may differ.", "approximate_point_group": "C1", "shells": [{"nucleus": "⁶⁹Ga", "count": 1, "role": "the defect's own", "place_Å": "-0.90 -0.59 0.45", "from_the_nearest_atom_with_the_most_spin_Å": 2.01, "neighbours": "5 O at 1.88 to 2.12 Å", "spin_on_each_atom": {"HSE06": -0.009, "DD-PBE0": -0.009, "r²SCAN": -0.01, "PBEsol": -0.008}, "spin_in_its_sphere_in_HSE06": {"s": -0.004, "p": -0.008, "d": -0.001}, "isotropic_a_MHz": {"HSE06": -65.5, "DD-PBE0": -64.8, "r²SCAN": -65.6, "PBEsol": -65.7}, "axial_b_MHz": {"HSE06": -1.01, "DD-PBE0": -0.95, "r²SCAN": -1.24, "PBEsol": -0.91}, "principal_values_in_HSE06_MHz": [-67.5, -65.1, -63.8], "axis_of_b_in_HSE06": "-0.45 0.73 -0.52", "quadrupole_coupling_eQVzz/h_MHz": {"HSE06": 18.9, "DD-PBE0": 18.6, "r²SCAN": 17.7, "PBEsol": 15.9}, "η_in_HSE06": 1.0}, {"nucleus": "¹⁷O", "count": 1, "role": "the one with the most spin in HSE06", "place_Å": "-1.64 1.02 -0.48", "neighbours": "1 Ga at 2.01 Å, 1 Zr at 2.32 Å and 1 Hf at 2.41 Å", "spin_on_each_atom": {"HSE06": 0.864, "DD-PBE0": 0.843, "r²SCAN": 0.789, "PBEsol": 0.631}, "spin_in_its_sphere_in_HSE06": {"s": 0.013, "p": 0.696}, "isotropic_a_MHz": {"HSE06": -53.4, "DD-PBE0": -49.1, "r²SCAN": -100, "PBEsol": -28.0}, "core's_part_of_a_in_HSE06_MHz": 111, "axial_b_MHz": {"HSE06": -129, "DD-PBE0": -126, "r²SCAN": -119, "PBEsol": -93.3}, "principal_values_in_HSE06_MHz": [-311, 76.0, 74.5], "axis_of_b_in_HSE06": "0.66 0.55 0.51", "quadrupole_coupling_eQVzz/h_MHz": {"HSE06": -13.6, "DD-PBE0": -13.2, "r²SCAN": -12.1, "PBEsol": -8.37}, "η_in_HSE06": 0.3}, {"nucleus": "¹⁷O", "count": 1, "place_Å": "-0.17 0.69 1.69", "from_the_nearest_atom_with_the_most_spin_Å": 2.64, "neighbours": "1 Ga at 1.93 Å and 2 Zr at 2.12 to 2.25 Å", "spin_on_each_atom": {"HSE06": 0.038, "DD-PBE0": 0.042, "r²SCAN": 0.051, "PBEsol": 0.064}, "spin_in_its_sphere_in_HSE06": {"s": 0.001, "p": 0.035}, "isotropic_a_MHz": {"HSE06": -7.46, "DD-PBE0": -7.0, "r²SCAN": -9.2, "PBEsol": -3.92}, "core's_part_of_a_in_HSE06_MHz": 5.66, "axial_b_MHz": {"HSE06": -7.08, "DD-PBE0": -7.66, "r²SCAN": -8.98, "PBEsol": -10.4}, "principal_values_in_HSE06_MHz": [-21.6, -0.63, -0.14], "axis_of_b_in_HSE06": "0.39 -0.32 0.86", "quadrupole_coupling_eQVzz/h_MHz": {"HSE06": -2.85, "DD-PBE0": -2.85, "r²SCAN": -2.78, "PBEsol": -2.63}, "η_in_HSE06": 0.3}, {"nucleus": "¹⁷O", "count": 1, "place_Å": "-2.52 -1.48 -1.04", "from_the_nearest_atom_with_the_most_spin_Å": 2.71, "neighbours": "1 Hf at 2.07 Å, 2 Zr at 2.07 to 2.19 Å and 1 Ga at 2.37 Å", "spin_on_each_atom": {"HSE06": 0.032, "DD-PBE0": 0.035, "r²SCAN": 0.04, "PBEsol": 0.046}, "spin_in_its_sphere_in_HSE06": {"s": 0.001, "p": 0.029}, "isotropic_a_MHz": {"HSE06": -8.56, "DD-PBE0": -8.12, "r²SCAN": -9.75, "PBEsol": -4.85}, "core's_part_of_a_in_HSE06_MHz": 4.75, "axial_b_MHz": {"HSE06": -6.01, "DD-PBE0": -6.39, "r²SCAN": -7.14, "PBEsol": -7.48}, "principal_values_in_HSE06_MHz": [-20.6, -2.59, -2.51], "axis_of_b_in_HSE06": "0.39 0.91 0.14", "quadrupole_coupling_eQVzz/h_MHz": {"HSE06": -1.56, "DD-PBE0": -1.62, "r²SCAN": -1.75, "PBEsol": -1.74}, "η_in_HSE06": 0.22}, {"nucleus": "¹⁷O", "count": 1, "place_Å": "-4.31 0.61 -0.46", "from_the_nearest_atom_with_the_most_spin_Å": 2.7, "neighbours": "2 Hf at 2.01 to 2.21 Å and 1 Zr at 2.15 Å", "spin_on_each_atom": {"HSE06": 0.036, "DD-PBE0": 0.04, "r²SCAN": 0.05, "PBEsol": 0.071}, "spin_in_its_sphere_in_HSE06": {"s": 0.001, "p": 0.033}, "isotropic_a_MHz": {"HSE06": -5.97, "DD-PBE0": -5.62, "r²SCAN": -8.23, "PBEsol": -4.26}, "core's_part_of_a_in_HSE06_MHz": 5.45, "axial_b_MHz": {"HSE06": -6.68, "DD-PBE0": -7.31, "r²SCAN": -8.85, "PBEsol": -11.4}, "principal_values_in_HSE06_MHz": [-19.3, 0.77, 0.67], "axis_of_b_in_HSE06": "1.00 -0.06 -0.03", "quadrupole_coupling_eQVzz/h_MHz": {"HSE06": 1.78, "DD-PBE0": 1.74, "r²SCAN": 1.63, "PBEsol": 1.47}, "η_in_HSE06": 0.54}, {"nucleus": "¹⁷O", "count": 1, "place_Å": "0.24 3.05 -0.92", "from_the_nearest_atom_with_the_most_spin_Å": 2.79, "neighbours": "2 Zr at 2.13 to 2.45 Å and 2 Hf at 2.18 to 2.25 Å", "spin_on_each_atom": {"HSE06": 0.028, "DD-PBE0": 0.031, "r²SCAN": 0.038, "PBEsol": 0.047}, "spin_in_its_sphere_in_HSE06": {"s": 0.001, "p": 0.027}, "isotropic_a_MHz": {"HSE06": -6.23, "DD-PBE0": -5.95, "r²SCAN": -8.1, "PBEsol": -4.72}, "core's_part_of_a_in_HSE06_MHz": 4.4, "axial_b_MHz": {"HSE06": -5.46, "DD-PBE0": -5.88, "r²SCAN": -6.99, "PBEsol": -7.75}, "principal_values_in_HSE06_MHz": [-17.1, -0.81, -0.74], "axis_of_b_in_HSE06": "0.60 0.74 -0.29", "quadrupole_coupling_eQVzz/h_MHz": {"HSE06": -1.68, "DD-PBE0": -1.67, "r²SCAN": -1.72, "PBEsol": -1.51}, "η_in_HSE06": 0.77}, {"nucleus": "¹⁷⁷Hf", "count": 1, "place_Å": "-3.52 2.29 0.32", "from_the_nearest_atom_with_the_most_spin_Å": 2.41, "neighbours": "7 O at 2.01 to 2.41 Å", "spin_on_each_atom": {"HSE06": -0.008, "DD-PBE0": -0.008, "r²SCAN": -0.008, "PBEsol": -0.007}, "spin_in_its_sphere_in_HSE06": {"p": -0.001, "d": -0.006}, "isotropic_a_MHz": {"HSE06": -9.19, "DD-PBE0": -9.0, "r²SCAN": -9.57, "PBEsol": -9.34}, "axial_b_MHz": {"HSE06": -0.65, "DD-PBE0": -0.62, "r²SCAN": -0.68, "PBEsol": -0.48}, "principal_values_in_HSE06_MHz": [-10.5, -8.77, -8.31], "axis_of_b_in_HSE06": "0.74 -0.55 -0.39"}, {"nucleus": "⁹¹Zr", "count": 1, "place_Å": "-1.13 2.28 -2.36", "from_the_nearest_atom_with_the_most_spin_Å": 2.32, "neighbours": "7 O at 2.02 to 2.32 Å", "spin_on_each_atom": {"HSE06": -0.011, "DD-PBE0": -0.011, "r²SCAN": -0.011, "PBEsol": -0.009}, "spin_in_its_sphere_in_HSE06": {"s": -0.002, "p": -0.001, "d": -0.007}, "isotropic_a_MHz": {"HSE06": 9.44, "DD-PBE0": 8.95, "r²SCAN": 9.1, "PBEsol": 8.17}, "axial_b_MHz": {"HSE06": 0.44, "DD-PBE0": 0.42, "r²SCAN": 0.5, "PBEsol": 0.36}, "principal_values_in_HSE06_MHz": [10.3, 9.32, 8.67], "axis_of_b_in_HSE06": "-0.08 -0.70 0.71", "quadrupole_coupling_eQVzz/h_MHz": {"HSE06": -39.0, "DD-PBE0": -38.6, "r²SCAN": -36.6, "PBEsol": -34.1}, "η_in_HSE06": 0.38}], "agreement_between_methods": {"about": "Each is against HSE06. The overlap is 1 − Σ|s − s′|/Σ(|s| + |s′|) over all atoms, and is 1 where their spins are the same. The counts and the mean are over the shells above that have a principal value of 5 MHz or more in HSE06, and the mean is of the changes' sizes, in the principal value whose axis lies nearest to that of HSE06's largest. DD-PBE0 has nearly HSE06's share of exact exchange in this host, so their agreement is little test.", "DD-PBE0": {"overlap_of_the_atoms'_spins": 0.98, "shells_with_the_same_sign_of_a": "8 of 8", "same_strongest_shell": true, "mean_change_in_the_largest_principal_value_percent": 3}, "r²SCAN": {"overlap_of_the_atoms'_spins": 0.93, "shells_with_the_same_sign_of_a": "8 of 8", "same_strongest_shell": true, "mean_change_in_the_largest_principal_value_percent": 15}, "PBEsol": {"overlap_of_the_atoms'_spins": 0.78, "shells_with_the_same_sign_of_a": "8 of 8", "same_strongest_shell": true, "mean_change_in_the_largest_principal_value_percent": 15}}, "host_crystal": {"space_group": "Pc", "primitive_cell_Å": ["0.0000 5.0511 0.0000", "-0.0077 0.0000 5.0781", "5.2654 0.0000 -0.0080"], "supercell_matrix": [[-2, 1, -1], [1, -2, -1], [-1, -2, 1]], "nearest_image_Å": 12.5}, "run_times": ["a rough start in PBEsol or PBEsol+U, an HSE06 relaxation, and the couplings in HSE06 and then in the three other methods, in VASP (143 atoms): 11,771 s on 16 vCPUs (AMD EPYC)."]}